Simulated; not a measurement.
{"formula": "Sr2Mg6Si3", "space_group": "P-62m", "property": "plasma frequency and Fermi velocity", "method": {"name": "r²SCAN", "program": "The DFT code and BoltzTraP2 26.3.1", "known_error": "In our tests on 28 metals, its plasma frequencies missed the measured ones by 13% in the median and were mostly too high, most of all in the magnets Fe and FeSn, at 1.7 and 2.6 times the measured."}, "notes": ["BoltzTraP2 interpolated the bands from 80 irreducible k-points. The sums over the Fermi surface are at 300 K, without spin–orbit coupling. The plasma frequency is Drude's, unscreened. All electrons are taken to have one mean free path λ, which isn't calculated. Correlations that make electrons heavier are left out."], "structure": {"cell": {"a": 8.293, "c": 4.524}, "sites": [["Sr", "2c", "1/3", "2/3", 0], ["Mg", "3f", 0.2059, 0, 0], ["Mg", "3g", 0.7017, 0, 0.5], ["Si", "3g", 0.3709, 0, 0.5]], "relaxed_in": "r²SCAN", "starting_structure": "a calculated one from the Alexandria database"}, "values": {"plasma_frequency_eV": 2.35, "rms_fermi_velocity_1e5_m_per_s": 4.1, "resistivity_times_mean_free_path_1e-16_ohm_m2": 38.7, "lowest_plasma_frequency_eV": 1.71, "highest_plasma_frequency_eV": 3.28, "resistivity_times_mean_free_path_along_best_axis_1e-16_ohm_m2": 21.1, "resistivity_times_mean_free_path_along_worst_axis_1e-16_ohm_m2": 66.6}, "ground_state": {"method": "r²SCAN", "program": "dft", "energy_above_hull_meV_per_atom": 60, "magnetic_order": "none"}, "notes_on_the_results": {"notes": ["The plasma frequency is 1.71 eV in the ab plane and 3.28 along c, with a root mean square of 2.35. On their own k-mesh, these sums have 0.31 states per eV and atom at the Fermi level.", "The resistivity times λ is 66.6 × 10⁻¹⁶ Ω m² in the ab plane and 21.1 along c, with a harmonic mean of 38.7."]}, "run_times": {"this_property": ["r²SCAN single point with band energies (11 atoms, 225 k-points, bands at 42 k-points): 28 s on 4 vCPUs (AMD EPYC).", "r²SCAN single point with band energies, 2 runs (11 atoms, 225 k-points): 8 s (bands at 80 k-points) and 17 s (bands at 320 k-points) on 16 vCPUs (AMD EPYC).", "BoltzTraP2, band interpolation and Boltzmann transport, 2 runs (11 atoms, 3 bands): 2 s (42 irreducible k-points) and 3 s (80 irreducible k-points) on 4 vCPUs (Intel Xeon).", "Together these used 8.9 vCPU-minutes."]}}